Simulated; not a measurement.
{"material": "amorphous SiO₂/largely crystalline HfO₂ with an oxide layer of 75% Gd and 25% Ra", "family": "dipole layers between amorphous silica and largely crystalline hafnia", "design": {"dopant": "Gd", "codopant": "Ra", "share": 25}, "added_cations_1e14_per_cm2": {"Gd": 5.44, "Ra": 1.81}, "method": "Learned potentials made this structure. NEP89 quenched the two films, and PET-MAD relaxed them, and then, with every mass set to 25 u, melted the middle of the stack at 5000 K, held it at 3200 K for 4.5 ps, cooled it to 1400 K in 9 ps and then to 100 K, and relaxed it. r²SCAN in VASP at 420 eV (PAW, Γ point, dipole correction) then relaxed it for up to 12 steps, towards 0.12 eV/Å. Atoms tagged 0 stayed where the potentials put them, and those tagged 2 moved as one body. A threshold shift is the vacuum step of a blank, which is the same stack with a layer of HfO₂, less this stack's. The learned potential is poor for open 4f shells, so it melted Y in place of Gd, and only the DFT relaxation tells the two apart. There Gd is trivalent, with its 4f electrons held in the core, so their levels are left out of the gap. Our DFT code has no PAW file of Eu, Gd or Yb with 4f in the core, so VASP calculated these cells. The undoped ones are our DFT code's.", "check_against_measurements": "This method missed its check: for six elements, differences between mean shifts were 0.32 V off, where 0.25 was allowed and predicting no change gives 0.44. That supports a large change's direction, and not its size. The other quantities are unchecked. Measured with Gd alone, in other stacks: about −0.35 V from a cap of unknown dose, though +0.11 V without the gate's silicon overlayer (Caraveo-Frescas et al., Applied Physics Letters, 2012). No measured shift was compared for Ra.", "limits": "There is no silicon channel, gate metal or fixed charge, and the layer was put at the interface by hand. The potentials have no explicit long-range electrostatics. PET-MAD's energies favour large dipoles more than r²SCAN's do, so it probably exaggerates differences between layers. The slab's free faces can set its gap. The melt's height is fixed by an assumed volume for each oxide, which the added thickness mostly repeats.", "note": "This is one small glass. Its step scatters from glass to glass by 0.6 to 1.2 V, depending on the layer, so only the mean of many is a prediction. A state's shares are of its weight inside VASP's PAW spheres, and another division would give other shares.", "zero_of_the_shifts": "The blank only adds HfO₂ to HfO₂, which should shift nothing, yet its vacuum step lies 0.26 ± 0.05 V from that of the stack with no layer, for an unknown cause. So the zero of these shifts is unsure by about that much, and those from the blank were mostly more negative than the measured ones.", "threshold_shift_of_all_cells_V": {"mean": -0.665, "standard_error": 0.073, "cells": 128, "mean_from_the_stack_with_no_layer": -0.4}, "r2SCAN": {"vacuum_step_hafnia_less_silica_eV": -0.301, "slab_gap_eV": 4.085, "highest_filled_state_shares": {"O": 0.94, "Si": 0.0, "Hf": 0.06, "Gd": 0.0, "Ra": 0.0}, "lowest_empty_state_shares": {"O": 0.33, "Si": 0.17, "Hf": 0.3, "Gd": 0.18, "Ra": 0.02}, "threshold_shift_V": -1.49, "largest_force_left_eV_per_angstrom": 0.269, "dopants": {"Gd": {"effective_coordination_number": 4.78, "oxygen_bond_angstrom": 2.257, "share_of_its_oxygens_on_Si": 0.35, "share_of_its_oxygens_on_Hf": 0.74}, "Ra": {"effective_coordination_number": 6.57, "oxygen_bond_angstrom": 2.82, "share_of_its_oxygens_on_Si": 0.13, "share_of_its_oxygens_on_Hf": 1.0}}, "Si_O_Si_bridges": 43, "oxygens_on_one_Si": 10, "O_O_bonds": 0}, "structure_from_the_learned_potentials": {"cell_angstrom": [10.5, 10.5, 29.0], "elements": "O O Si O Si O Si O O O O Si O Si O O Si O O O O O O Si O O O O Si O O O Si Si Si O O Si O O Si O Si O O Si Si O O Si O Si Si O Si Si O O O O O O O O O O O Si O O Si Si Hf O O Hf O Hf Hf O O O O O O Hf O Hf O O O O O Hf Hf O Hf Hf O O Hf Hf O O Hf Hf Hf O O Hf O Hf O O O O O O Hf Hf O O O Hf O Hf O O O O O O O O O O O O Hf O O O Hf Hf Gd O Ra O O O O O Gd Gd Gd O O O O O Gd Ra Gd", "tags": "1110001100010010101011111100111101111010010011000101000010111001101101012222221122122222112122221221112112112121112222121212112111211111211211211111111111111111111", "positions_angstrom": [[0.401, 2.646, 14.781], [2.945, 5.613, 9.766], [0.332, 5.52, 11.688], [10.055, 2.446, 8.81], [4.059, 4.326, 5.86], [10.076, 6.903, 7.651], [3.156, 6.571, 11.109], [1.442, 0.141, 15.379], [9.13, 8.247, 5.773], [6.52, 6.773, 7.614], [8.006, 0.011, 5.705], [4.659, 9.214, 10.65], [5.602, 4.932, 5.794], [1.937, 6.441, 5.552], [0.546, 7.797, 9.604], [5.473, 0.71, 6.442], [0.102, 4.246, 14.575], [7.048, 4.171, 7.846], [7.865, 0.73, 12.128], [9.766, 10.467, 7.558], [9.106, 0.379, 9.982], [5.668, 8.212, 9.809], [4.378, 0.104, 9.765], [3.234, 1.195, 9.324], [5.134, 4.469, 9.511], [9.6, 6.511, 11.409], [3.003, 5.303, 5.014], [2.064, 6.485, 7.177], [9.134, 10.4, 11.482], [9.242, 4.602, 15.404], [3.224, 2.838, 9.602], [4.374, 6.137, 12.062], [3.913, 1.186, 6.286], [9.527, 7.697, 10.32], [6.683, 4.04, 9.44], [9.012, 2.89, 11.294], [1.703, 6.406, 11.908], [9.46, 9.825, 6.068], [7.337, 4.998, 10.549], [7.665, 1.368, 7.899], [1.809, 9.397, 5.809], [8.248, 7.712, 9.349], [6.841, 5.403, 6.791], [6.835, 9.361, 7.818], [0.109, 0.16, 12.159], [10.302, 3.102, 10.329], [6.793, 7.977, 8.673], [0.389, 10.054, 5.284], [3.007, 0.001, 5.576], [7.527, 2.314, 11.545], [3.948, 2.685, 5.567], [3.63, 4.327, 8.986], [1.074, 7.456, 8.012], [0.328, 6.162, 5.247], [9.141, 1.09, 8.574], [9.542, 6.713, 6.125], [0.955, 2.489, 11.284], [3.537, 4.511, 7.34], [6.794, 2.506, 10.095], [6.618, 2.893, 12.742], [0.302, 4.631, 10.304], [3.166, 1.264, 7.732], [1.465, 8.93, 7.372], [9.108, 8.82, 11.471], [3.32, 8.205, 10.823], [2.218, 7.992, 5.047], [2.425, 0.738, 12.789], [2.844, 4.488, 14.996], [8.254, 5.712, 6.011], [1.946, 0.534, 10.108], [6.946, 0.243, 6.948], [1.425, 1.006, 11.566], [9.872, 8.791, 23.549], [2.868, 2.294, 21.98], [8.117, 4.698, 23.976], [8.121, 0.883, 22.461], [9.867, 2.296, 21.977], [4.619, 0.883, 22.464], [4.922, 7.378, 14.895], [8.199, 1.354, 20.358], [2.869, 7.541, 21.964], [1.12, 9.935, 23.981], [8.202, 6.026, 20.403], [8.123, 9.94, 23.982], [9.871, 5.014, 22.161], [6.371, 8.792, 23.553], [6.369, 10.268, 22.172], [1.122, 6.129, 22.444], [3.353, 8.486, 14.537], [9.471, 9.697, 17.587], [4.617, 9.939, 23.986], [8.197, 9.396, 20.304], [9.875, 7.542, 21.961], [2.871, 3.547, 23.562], [6.37, 3.55, 23.557], [8.118, 2.254, 23.933], [6.089, 9.414, 20.036], [9.869, 3.548, 23.559], [9.872, 10.268, 22.165], [6.918, 7.981, 18.765], [6.331, 2.037, 19.784], [10.496, 8.075, 16.916], [4.622, 2.252, 23.937], [7.098, 3.211, 18.523], [5.239, 6.738, 18.45], [1.12, 0.882, 22.459], [3.168, 4.746, 19.689], [3.674, 5.546, 18.001], [1.12, 7.493, 23.92], [9.78, 0.215, 19.541], [1.121, 4.692, 23.977], [2.547, 1.797, 14.626], [4.448, 3.096, 19.572], [4.716, 0.638, 20.412], [6.37, 5.015, 22.156], [8.123, 7.499, 23.915], [6.366, 2.294, 21.977], [2.872, 5.012, 22.163], [2.865, 1.647, 19.659], [8.121, 6.132, 22.442], [4.69, 5.994, 20.323], [4.622, 4.696, 23.978], [4.888, 8.019, 16.804], [2.87, 8.79, 23.552], [1.804, 3.324, 19.406], [2.183, 8.037, 19.75], [1.116, 2.249, 23.934], [1.107, 0.761, 20.321], [1.598, 6.203, 20.142], [0.411, 8.037, 15.022], [6.372, 7.545, 21.963], [4.281, 8.476, 19.443], [0.299, 8.756, 19.749], [3.08, 0.792, 17.959], [1.35, 5.137, 15.152], [6.667, 6.108, 14.273], [4.624, 7.498, 23.915], [9.956, 1.634, 18.14], [7.916, 6.044, 15.835], [2.87, 10.266, 22.168], [4.048, 5.54, 15.099], [7.768, 0.698, 15.511], [4.621, 6.131, 22.442], [8.955, 7.632, 19.709], [7.18, 9.461, 16.747], [6.386, 0.244, 18.561], [9.572, 3.91, 19.393], [5.242, 9.681, 12.056], [2.959, 3.243, 16.078], [6.207, 8.943, 14.776], [6.519, 5.715, 17.161], [2.931, 3.562, 13.642], [9.86, 1.09, 16.11], [6.057, 0.259, 13.736], [3.27, 9.689, 16.616], [10.454, 4.676, 13.009], [4.297, 0.894, 15.048], [8.483, 7.854, 16.022], [9.68, 6.65, 18.04], [1.918, 8.271, 17.723], [1.529, 9.058, 13.65], [5.568, 3.19, 16.509], [6.182, 5.089, 12.349]]}, "structure_after_r2SCAN": {"cell_angstrom": [10.5, 10.5, 29.0], "elements": "O O Si O Si O Si O O O O Si O Si O O Si O O O O O O Si O O O O Si O O O Si Si Si O O Si O O Si O Si O O Si Si O O Si O Si Si O Si Si O O O O O O O O O O O Si O O Si Si Hf O O Hf O Hf Hf O O O O O O Hf O Hf O O O O O Hf Hf O Hf Hf O O Hf Hf O O Hf Hf Hf O O Hf O Hf O O O O O O Hf Hf O O O Hf O Hf O O O O O O O O O O O O Hf O O O Hf Hf Gd O Ra O O O O O Gd Gd Gd O O O O O Gd Ra Gd", "tags": "1110001100010010101011111100111101111010010011000101000010111001101101012222221122122222112122221221112112112121112222121212112111211111211211211111111111111111111", "positions_angstrom": [[0.865, 2.543, 14.485], [3.038, 5.698, 9.693], [0.44, 5.524, 11.579], [10.055, 2.446, 8.81], [4.059, 4.326, 5.86], [10.076, 6.903, 7.651], [3.223, 6.658, 11.025], [1.845, 0.008, 15.117], [9.13, 8.247, 5.773], [6.52, 6.773, 7.614], [8.006, 0.011, 5.705], [4.694, 9.265, 10.59], [5.602, 4.932, 5.794], [1.937, 6.441, 5.552], [0.566, 7.788, 9.588], [5.473, 0.71, 6.442], [0.527, 4.142, 14.377], [7.048, 4.171, 7.846], [8.07, 0.719, 12.047], [9.766, 10.467, 7.558], [9.228, 0.314, 9.941], [5.582, 8.201, 9.706], [4.388, 0.166, 9.747], [3.22, 1.224, 9.312], [5.131, 4.333, 9.503], [9.636, 6.413, 11.314], [3.003, 5.303, 5.014], [2.064, 6.485, 7.177], [9.3, 10.342, 11.443], [9.733, 4.445, 15.312], [3.144, 2.867, 9.58], [4.44, 6.286, 11.979], [3.913, 1.186, 6.286], [9.54, 7.655, 10.307], [6.703, 4.001, 9.454], [9.088, 2.964, 11.258], [1.764, 6.481, 11.799], [9.46, 9.825, 6.068], [7.258, 4.94, 10.622], [7.665, 1.368, 7.899], [1.809, 9.397, 5.809], [8.232, 7.727, 9.37], [6.841, 5.403, 6.791], [6.835, 9.361, 7.818], [0.26, 0.112, 12.122], [10.38, 3.118, 10.295], [6.793, 7.977, 8.673], [0.389, 10.054, 5.284], [3.007, 0.001, 5.576], [7.658, 2.283, 11.511], [3.948, 2.685, 5.567], [3.63, 4.331, 8.977], [1.074, 7.456, 8.012], [0.328, 6.162, 5.247], [9.141, 1.09, 8.574], [9.542, 6.713, 6.125], [1.002, 2.474, 11.264], [3.537, 4.511, 7.34], [6.889, 2.452, 10.073], [6.718, 2.691, 12.746], [0.46, 4.622, 10.197], [3.166, 1.264, 7.732], [1.465, 8.93, 7.372], [9.213, 8.768, 11.475], [3.306, 8.319, 10.831], [2.218, 7.992, 5.047], [2.665, 0.722, 12.567], [3.33, 4.359, 14.63], [8.254, 5.712, 6.011], [1.914, 0.527, 10.002], [6.946, 0.243, 6.948], [1.515, 0.999, 11.5], [10.335, 8.643, 23.157], [3.331, 2.145, 21.588], [8.58, 4.549, 23.584], [8.584, 0.735, 22.068], [10.329, 2.148, 21.585], [5.082, 0.735, 22.072], [5.361, 7.306, 14.546], [8.647, 1.175, 20.002], [3.332, 7.393, 21.572], [1.583, 9.787, 23.589], [8.653, 5.898, 20.032], [8.586, 9.792, 23.589], [10.333, 4.866, 21.769], [6.834, 8.644, 23.161], [6.832, 10.12, 21.779], [1.585, 5.981, 22.052], [3.767, 8.377, 14.269], [9.896, 9.537, 17.26], [5.08, 9.791, 23.594], [8.634, 9.241, 19.95], [10.338, 7.394, 21.569], [3.334, 3.399, 23.17], [6.832, 3.402, 23.165], [8.581, 2.106, 23.541], [6.532, 9.273, 19.691], [10.331, 3.4, 23.167], [10.334, 10.12, 21.773], [7.349, 7.833, 18.443], [6.825, 1.891, 19.423], [10.918, 7.924, 16.566], [5.084, 2.104, 23.545], [7.607, 3.062, 18.199], [5.702, 6.588, 18.09], [1.583, 0.734, 22.067], [3.645, 4.602, 19.305], [4.157, 5.39, 17.614], [1.583, 7.345, 23.527], [10.239, 0.068, 19.219], [1.583, 4.543, 23.585], [2.922, 1.663, 14.428], [4.926, 2.955, 19.21], [5.166, 0.487, 20.047], [6.833, 4.867, 21.764], [8.586, 7.351, 23.523], [6.828, 2.146, 21.584], [3.335, 4.864, 21.771], [3.328, 1.527, 19.318], [8.584, 5.984, 22.05], [5.155, 5.854, 19.942], [5.084, 4.548, 23.585], [5.374, 7.865, 16.452], [3.333, 8.642, 23.159], [2.297, 3.193, 19.018], [2.623, 7.893, 19.406], [1.579, 2.1, 23.542], [1.595, 0.598, 19.954], [2.064, 6.053, 19.76], [0.854, 7.843, 14.692], [6.835, 7.397, 21.571], [4.706, 8.339, 19.034], [0.747, 8.619, 19.4], [3.55, 0.719, 17.615], [1.847, 5.027, 14.767], [7.048, 5.968, 13.966], [5.086, 7.35, 23.523], [10.427, 1.468, 17.841], [8.348, 5.884, 15.483], [3.333, 10.118, 21.776], [4.589, 5.361, 14.66], [8.097, 0.591, 15.263], [5.083, 5.983, 22.05], [9.398, 7.493, 19.346], [7.608, 9.264, 16.447], [6.833, 0.102, 18.225], [10.13, 3.855, 18.991], [5.394, 9.688, 11.936], [3.344, 3.157, 15.749], [6.655, 8.793, 14.427], [6.989, 5.598, 16.83], [3.518, 3.402, 13.298], [10.225, 0.977, 15.812], [6.358, 0.233, 13.596], [3.7, 9.526, 16.36], [10.664, 4.626, 12.866], [4.627, 0.757, 14.872], [8.937, 7.676, 15.661], [10.115, 6.519, 17.688], [2.322, 8.087, 17.395], [1.954, 8.888, 13.307], [5.942, 3.044, 16.288], [5.937, 4.799, 12.422]]}, "run_times": ["melt and quench of 2 cells with the learned potential PET-MAD, 64 runs (163 atoms): 2,218 to 5,334 s each on 4 vCPUs (AMD EPYC, Intel Xeon).", "r²SCAN relaxation in VASP, 128 runs (163 atoms): 1,166 to 4,806 s each on 16 vCPUs (AMD EPYC, Intel Xeon).", "HSE06 single point in VASP, 4 runs (163 atoms): 1,309 to 2,585 s each on 16 vCPUs (AMD EPYC, Intel Xeon)."]}